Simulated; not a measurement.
{"formula": "BaTe4O9", "space_group": "C2/c", "property": "point defect", "of": {"defect": "O vacancy", "site": ["O", "8f", 0.0064, 0.4975, 0.0566]}, "method": {"name": "r²SCAN supercell at one k-point, searched from several starting structures in PBEsol, corrected for its size, and set against HSE06's band edges", "program": "VASP 6.6.1, with our DFT code for the band edges and the permittivity, and pydefect 0.10.1 for the correction", "known_error": "Seven anion vacancies' levels were 0.6 eV from measured ones on average; formation energies were 0.5 eV off for Schottky and Frenkel pairs, nearly all in halides, and a like calculation of neutral oxygen vacancies was 0.8 eV off."}, "notes": ["The remaining notes are on the crystal's structure and ground state.", "The gap in r²SCAN is typically 20 to 30% too narrow, by our tests."], "caution": "Some of these results are doubtful; see the notes after them.", "structure": {"cell": {"a": 19.693, "b": 4.55, "c": 23.294, "beta": 113.13}, "sites": [["Ba", "8f", 0.2089, 0.2174, 0.1596], ["Te", "8f", 0.0398, 0.323, 0.6528], ["Te", "8f", 0.0831, 0.348, 0.5086], ["Te", "8f", 0.1129, 0.1727, 0.2813], ["Te", "8f", 0.197, 0.0159, 0.4498], ["O", "8f", 0.0064, 0.4975, 0.0566], ["O", "8f", 0.0602, 0.2833, 0.1822], ["O", "8f", 0.0906, 0.2145, 0.746], ["O", "8f", 0.1128, 0.2611, 0.4349], ["O", "8f", 0.1261, 0.2633, 0.6412], ["O", "8f", 0.1361, 0.311, 0.0321], ["O", "8f", 0.1672, 0.0651, 0.8607], ["O", "8f", 0.203, 0.2355, 0.2763], ["O", "8f", 0.2383, 0.1782, 0.551]], "relaxed_in": "r²SCAN", "starting_structure": "a measured one from the Crystallography Open Database"}, "values": {"host_band_gap_eV": 4.3, "stable_charges": [2, 0], "further_charges_may_be_stable": true, "transition_levels": [{"charges": "+2/0", "above_valence_band_eV": 1.92, "below_conduction_band_eV": 2.38}], "formation_energy_with_fermi_level_at_valence_band_top_eV": {"+2": -2.4, "+1": -0.32, "0": 1.44}, "formation_energy_with_fermi_level_in_mid_gap_eV": 1.44, "growth_for_these_energies": {"favours_the_defect": "most", "chemical_potentials_from_elements_at_0_K_eV": {"O": -1.59}, "in_equilibrium_with": ["elemental Te", "solid BaTe₃O₇ from the Materials Project"]}, "opposite_growth": {"chemical_potentials_from_elements_at_0_K_eV": {"O": -1.1}, "in_equilibrium_with": ["O₂ gas at 1000 K and 1 bar"], "adds_to_formation_energy_eV": 0.49}, "capture_of_a_carrier": {"charge_before": 2, "captures": "electron", "zero_phonon_line_eV": 2.22, "relaxation_energy_eV": 1.4, "mean_phonon_energy_meV": 32, "huang_rhys_factor": null, "classical_barrier_to_nonradiative_capture_eV": 0.12, "emission_peak_if_radiative_eV": 0.82, "emission_width_at_300_K_eV": 0.67}}, "ground_state": {"method": "r²SCAN", "program": "our DFT code", "energy_above_hull_meV_per_atom": 0, "magnetic_order": "none"}, "notes_on_the_results": {"notes": ["Charges from +2 to −4 were calculated, in a supercell of 112 atoms whose images lie 9.1 Å apart. There, at one mean-value k-point, away from Γ, VASP relaxed 21 defect structures with PBEsol, and then, with r²SCAN, the best at each charge that the defect held. A relaxation stops, often at its first step in the second functional, once it is predicted to gain under 4 meV more in the first or 8 meV in the second, and that gain is counted. One that runs out of steps may have up to 50 meV left. The size correction (after Kumagai and Oba) uses a static permittivity of 10 to 32 by axis. Of three sites it is on the one that is lowest at a charge of +2, by 0.33 and 0.37 eV in PBEsol. Its other charges were started only there, and on another site its levels may differ. Of the nine sites that O has, only three were calculated.", "Aligned by the mean electrostatic potential, HSE06's valence-band top lies 0.51 eV below r²SCAN's, and its conduction-band bottom 0.27 eV above r²SCAN's, whose gap is 3.52 eV with the supercell's settings. These values leave out spin–orbit coupling, which narrows the ground state's gap by 0.07 eV. Unless it is said below, a deep level stays put while those edges move, so its depth changes by that edge's shift.", "The level (+2/0) takes more than one electron at once (negative U), and there the charge +1 lies 0.16 eV higher.", "At a charge of +2, its 3 nearest Te (at first 1.94 to 2.31 Å away) move by 0.2 to 0.6 Å outwards. At a charge of 0, its 3 nearest Te (at first 1.94 to 2.31 Å away) move by up to 0.2 Å outwards and 0.4 Å inwards. At a charge of −2, its 3 nearest Te (at first 1.94 to 2.31 Å away) move by up to 0.8 Å inwards. At a charge of −4, one Te atom nearby moves 1.0 Å, and then has 1 O at 1.97 Å, while 2 other Te atoms move 0.6 to 0.9 Å.", "At a charge of +2 the defect can capture an electron from the conduction-band bottom, which frees 2.22 eV. The atoms then move, by 10.4 amu^½ Å in mass-weighted distance, and give 1.40 eV to phonons, so the emission peaks at 0.82 eV. Of that relaxation, 0.15 eV is the correction for the cell's size, mostly for the ions' polarisation beyond it. The motion and its forces are only those within the cell. By the forces that set off that motion, the phonons' mean energy is 32 meV, and so the Huang–Rhys factor is 43. That makes the band 0.50 eV wide at half its height in the cold, and 0.67 eV at 300 K. The two states' parabolas cross 0.12 eV up, which is the classical barrier to capture without light. Any error in HSE06's gap passes into these energies. This capture is at the level (+2/+1), 2.08 eV above the valence-band top and 2.22 eV below the conduction-band bottom. That isn't among the levels above, since the state at a charge of +1 misses being stable by 0.16 eV where it comes nearest. In that state, with one unpaired electron and 76% of the atoms' spin on one Te and one O, its 3 nearest Te (at first 1.94 to 2.31 Å away) move by up to 0.2 Å outwards and 0.1 Å inwards. Stiff modes rule the phonons' mean energy, and far softer ones the atoms' motion, so that Huang–Rhys factor can't be trusted. The electron is taken from its band's edge, though by this method it first traps itself in this crystal, by 1.04 eV, which would lower the zero-phonon line by as much. In our tests in GaN, this method's emission peaks were 0.15 to 0.9 eV too low.", "At a charge of −4 the defect has more electrons than its kind usually holds. The extra electrons may be trapped on the host's atoms beside it, and no run shows whether they would be lower if trapped far away.", "At a charge of −2, but for the move of the conduction-band bottom to HSE06's, electrons are bound hardly more deeply than in the perfect crystal, if at all, and may lie on the host. So that charge isn't counted. At a charge of −4, but for the move of the conduction-band bottom to HSE06's, electrons are bound hardly more deeply than in the perfect crystal, if at all, and may lie on the host. So that charge isn't counted. Whether a charge more negative than 0 is stable isn't known, since that turns on an energy that this method can't give.", "These numbers aren't settled, and are only for information. With the Fermi level at the valence-band top, the formation energy came out at 4.79 eV at a charge of −1, 7.58 eV at −2, 10.99 eV at −3 and 14.31 eV at −4. Counted from the valence-band top, the runs put the level (0/−2) at 3.07 eV and the level (−2/−4) at 3.36 eV.", "O₂ is taken as no richer than at 1000 K and 1 bar, and all else is at 0 K. With the Fermi level less than 1.20 eV above the valence-band top its energy is below zero, so it would form until it had pushed the Fermi level back.", "Only the nearest neighbours are listed, so longer bonds may be left out. HSE06 often makes so wide a gap too narrow, by a few tenths of an eV or, in the widest, by over 2 eV, so levels may lie further from one edge or both than is given, and one just inside the true gap may be missed. The edges' error also passes into the formation energies of charged states, and of those with a shallow or localised carrier."]}, "run_times": {"this_property": ["Our DFT code, HSE06 single point with band energies (56 atoms, 12 k-points, bands at 3 k-points): 13 min on 32 vCPUs (AMD EPYC).", "Our DFT code, r²SCAN single point with band energies (56 atoms, 40 k-points, bands at 4 k-points): 27 s on 16 vCPUs (AMD EPYC).", "Our DFT code, r²SCAN DFPT Γ-point phonons, permittivity and Born charges with their ground state (56 atoms, 12 k-points, further k-points of its own for the field's response): 5.2 min on 16 vCPUs (AMD EPYC).", "pydefect, finite-size charge corrections, 26 runs: 3 to 4 s each on 4 vCPUs (AMD EPYC), summing to 92 s.", "Its runs, timed or not, include those on the perfect crystal, and any on an element, but not those behind its hull of competing phases."]}}